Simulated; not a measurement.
{"formula": "YNbFe2", "space_group": "P4/mmm", "property": "altermagnetism and spin splitting", "method": {"name": "r²SCAN", "program": "dft", "known_error": "Its classing of a given order agreed with a second analysis for all 137 antiferromagnets in our tests, so it is as sure as the calculated order and structure."}, "notes": ["The remaining notes are on the crystal's structure and ground state.", "r²SCAN puts the magnetic metals Cr, Fe and Co too low in energy beside many of their compounds, so one that has been made can seem unstable, most of all where that element is among its competing phases.", "r²SCAN can give a metal moments that are too large, or that the real one lacks, and can choose the wrong order."], "caution": "The crystal's structure or ground state is in some doubt; see the notes after the results.", "values": {"is_altermagnet": false, "largest_spin_moment_within_a_sphere_μB": 2.57}, "structure": {"cell": {"a": 3.293, "c": 6.621}, "sites": [["Y", "1a", 0, 0, 0], ["Nb", "1b", 0, 0, 0.5], ["Fe", "2h", 0.5, 0.5, 0.308]], "relaxed_in": "r²SCAN", "starting_structure": "a calculated one from the Alexandria database"}, "ground_state": {"method": "r²SCAN", "program": "dft", "energy_above_hull_meV_per_atom": 199, "magnetic_order": "antiferromagnetic", "kind_of_order_is_decided_in_this_method": false}, "notes_on_the_results": {"notes": ["In the calculated order, spins are parallel out to 2.54 Å, and opposed in 1/4 of the Fe–Fe pairs at 3.29 Å and in none at 4.08 Å. The real crystal's pattern can be another.", "It isn't an altermagnet, since a translation takes one spin's atoms to the other's, which makes the two spins' bands the same at every k-point. None of the orders that were searched is one.", "The remaining notes are on the crystal's structure and ground state.", "The magnetic order is undecided, since the lowest states are too close to rank with confidence.", "In its magnetic order, a distortion strains the crystal by up to 0.4% and shifts atoms by up to 0.02 Å, which is averaged out in the structure that is given."]}}